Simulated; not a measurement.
{"step": "Zr(cyclo[C(CH2)CHCHCHCH])(MeCp)* → Zr(MeCp)* + cyclo[C(CH2)CHCHCHCH]*", "abbreviations": {"MeCp": "methylcyclopentadienyl, C6H7"}, "face": "D0₂₃-ZrAl₃(110)", "about": "Part of a network of reactions for the thermal atomic layer deposition of ZrAl3 on itself. The slab was cut from the crystal at rev-vdW-DF2's lattice (a = 4.007, c = 17.296 Å), and is 8.6 Å thick, with its lowest 57% of atoms held and Al outermost. In rev-vdW-DF2 it had the lowest surface energy of 26 endings of 5 low-index faces that aren't polar, each in its smallest cell, at chemical potentials midway between those of the film's equilibria with its two neighbouring solids. In rev-vdW-DF2's tests of this slab with Cl, CO and an adatom, a finer k-mesh than the energies' moved an energy of adsorption by up to 0.03 eV (1.9%), a wider cell (where the site was the same) by 0.01 eV (0.7%), and more held layers by 0.05 eV (3.6%), where the percentages are of those energies' mean size. The film is taken to be this form of the crystal, though it may grow in another, or be amorphous.", "method": "Plane-wave PAW DFT in our DFT code. rev-vdW-DF2 made the structures and vibrations, from starts that learned potentials proposed, and r²SCAN+rVV10, optB88-vdW and RPBE are single points on those structures. optB88-vdW is close kin to rev-vdW-DF2, so their agreement shows little, and RPBE has no dispersion, so it binds large fragments too weakly. A star marks what is adsorbed. Each fragment is alone in its cell on a clean face, where a film that grows is crowded and rough. Energies are electronic, with no zero-point energy unless they say so. The slab is Al110Zr30, with its lowest 80 atoms held, in a cell of 2.45 nm² by 27.5 Å, with a dipole correction. Its k-mesh is 2×2 shifted for structures and 2×2 shifted for energies, which are extrapolated from a Gaussian smearing of 0.2 eV. Each energy had a search for lower electronic states. rev-vdW-DF2's also tested for a magnet, and the other methods have spin only where it found one. Wavenumbers are with the slab held still, so by the reduced mass the stretch of a bond to one of its atoms is too low, by up to about half where that atom is much the lighter. Reactants and products are each at their lowest found, and apart, from runs that aren't among those timed here. Atoms count as bonded within 1.22 times the sum of their covalent radii plus 0.1 Å, and hollows of different stacking aren't told apart.", "search": "The learned potential PET-MAD began 32 scans, and refined the lowest, which it also tried at 24 other places. Another learned potential climbed from 32 copies of the lowest tops. DFT tried 2 of the lowest paths, and a lower one may exist. Moves between sites and conformers are taken to be faster than the step. One calculator jumped between all these structures, which is the likely cause of any warning on its trajectory's energy.", "known_errors": ["Against 15 barriers of small molecules on Ru, Rh, Ir and NiAl, derived from measurements (three are those of functionals that match molecular beams, one of them RPBE), the mean absolute error was 0.41 eV (46% of the mean size) in rev-vdW-DF2, 0.50 (55%) in r²SCAN+rVV10, 0.35 (39%) in optB88-vdW and 0.16 (18%) in RPBE. On average rev-vdW-DF2 put the 7 from the gas 0.56 eV (77%) too low, the 5 splittings on the surface 0.29 eV (31%) too low and the 3 recombinations 0.28 eV (22%) too high. In rev-vdW-DF2, 29 differences between them of over 0.2 eV (0.87 on average) were 58% off, and 86% had the right sign. So rev-vdW-DF2 missed our pass mark (0.2 eV and 25%, with differences under 50% off and 85% right in sign). RPBE met it. Trends between faces are barely tested. No measured case had a halogen, a precursor or a large ligand, or was on Mo or a silicide.", "In all 26 whole reactions that were checked against tabulated enthalpies (of metal halides, carbonyls and RuO₄), all four methods put the way from the gaseous precursor to the film too far uphill, by a mean 1.6 to 1.9 eV a molecule (47% to 57% of the mean size). Their spread doesn't show this error, and how it's shared among the steps is unknown.", "A random 162 steps were searched again on PET-MAD alone, about three times as hard and from another seed. In rev-vdW-DF2 its top was over 0.1 eV lower (about 14% of a typical barrier) in 24, and that much higher in 11. Only 10 of the lower ones were converged saddles that lead to the products, and those were at most 0.5 eV lower.", "As a test of the program alone, VASP made r²SCAN+rVV10 single points on the same structures for 1099 steps of smaller fragments without spin. Its barriers differed from our DFT code's by a mean 0.004 eV (0.6% of their mean size), and by at most 0.03."], "outcome": "On the lowest proposed path DFT couldn't converge this step's saddle, so the barrier is only an estimate, which may be too high or too low. The top is no stationary point: DFT relaxed it with its reacting coordinates held where PET-MAD's path was highest, and with springs on any other bond within the adsorbate that was about to part. ", "reaction_energy_eV": {"rev-vdW-DF2": -0.57, "r²SCAN+rVV10": -0.55, "optB88-vdW": -0.56, "RPBE": -0.95, "range": "0.40 eV, 61% of their mean size (0.02 eV without RPBE)", "signs": "agree"}, "in_rev-vdW-DF2": {"apart": {"Zr(cyclo[C(CH2)CHCHCHCH])(MeCp)*": "Zr to 4 Al and 1 Zr; C to 1 Al (×3)", "Zr(MeCp)*": "Zr to 5 Al", "cyclo[C(CH2)CHCHCHCH]*": "C to 1 Al (×4)"}, "at_the_top": {"bonds_to_the_slab_Å": {"Zr1–Al(s)": [2.77, 2.89, 3.19, 3.23, 3.37], "Zr1–Zr(s)": [3.02], "C2–Al(s)": [2.03], "C6–Al(s)": [2.11]}, "own_bonds_Å": {"C2–C5": 1.47, "C5–C6": 1.47, "C6–C8": 1.47, "C8–C10": 1.38, "C5–C12": 1.39, "C10–C12": 1.43, "Zr1–C18": 2.52, "C14–C18": 1.5, "Zr1–C19": 2.52, "C18–C19": 1.42, "Zr1–C21": 2.51, "C19–C21": 1.42, "Zr1–C23": 2.5, "C21–C23": 1.42, "Zr1–C25": 2.5, "C18–C25": 1.43, "C23–C25": 1.43}, "bader_charge_e": -0.7, "bader_charges_e": {"Zr1": 1.19, "C2": -0.58, "C5": -0.06, "C6": -0.53, "C8": -0.09, "C10": -0.07, "C12": -0.07, "C14": 0.03, "C18": -0.14, "C19": -0.16, "C21": -0.16, "C23": -0.16, "C25": -0.17}, "work_function_eV": {"clean": 4.21, "with_it": 4.1}, "d_band_centre_of_the_bonded_atoms_when_clean_eV": 1.24, "largest_move_of_a_slab_atom_Å": 0.32, "wavenumbers_cm-1": "14 25 33 50 63 66 73 104 109 119 127 170 204 285 307 313 329 339 360 466 576 587 600 613 620 634 646 689 759 762 769 772 813 820 829 857 859 910 912 962 968 977 1006 1012 1020 1026 1036 1050 1074 1160 1218 1222 1223 1285 1338 1364 1367 1373 1375 1388 1411 1431 1450 1469 1478 2930 2938 2978 2999 3019 3035 3086 3100 3120 3121 3126 3135 3147", "structure_Å": "Zr1 0.00 0.00 1.37; C2 2.72 -4.53 2.20; H3 3.16 -3.59 2.59; H4 3.24 -5.39 2.65; C5 1.27 -4.59 2.35; C6 0.38 -3.41 2.27; H7 0.73 -2.50 2.76; C8 -0.97 -3.91 2.52; H9 -1.87 -3.29 2.60; C10 -0.91 -5.29 2.63; H11 -1.76 -5.95 2.80; C12 0.45 -5.71 2.52; H13 0.81 -6.74 2.59; C14 2.11 -0.54 4.14; H15 2.53 -0.07 5.05; H16 1.94 -1.60 4.37; H17 2.88 -0.47 3.36; C18 0.84 0.15 3.74; C19 0.73 1.49 3.26; H20 1.55 2.18 3.13; C21 -0.65 1.77 3.03; H22 -1.05 2.73 2.70; C23 -1.40 0.61 3.34; H24 -2.48 0.50 3.29; C25 -0.48 -0.40 3.78; H26 -0.75 -1.39 4.12; Zr(s) 0.37 -0.60 -1.57; Al(s) -2.02 0.93 -1.17; Al(s) -2.02 -1.58 0.04; Al(s) 0.30 -3.00 0.21; Al(s) 0.34 2.23 -0.24; Al(s) 2.71 0.60 -0.21; Al(s) 3.08 -4.64 0.20"}}, "notes": ["Whatever has over nine atoms other than H is in a wider cell than the rest. Each energy is taken against its own cell's clean slab."], "run_times": ["a search for a fragment's poses with the learned potential PET-MAD (166 atoms): 1,204 s on 16 vCPUs (Intel Xeon).", "a search for a step's saddles with the learned potential PET-MAD (166 atoms): 5,856 s on 16 vCPUs (Intel Xeon).", "rev-vdW-DF2 search for a saddle and its ends in our DFT code, with the learned potential PET-MAD choosing the steps (166 atoms): 9,746 s on 16 vCPUs (AMD EPYC).", "rev-vdW-DF2 relaxation of a slab in our DFT code (140 atoms): 65 s on 16 vCPUs (AMD EPYC).", "rev-vdW-DF2 single point on a slab in our DFT code, with a search for lower electronic states, 3 runs (140 to 166 atoms): 54 to 473 s each on 16 vCPUs (AMD EPYC, Intel Xeon).", "r²SCAN+rVV10 single point on a slab in our DFT code, with a search for lower electronic states, 2 runs (140 to 166 atoms): 280 to 318 s each on 16 vCPUs (Intel Xeon).", "optB88-vdW single point on a slab in our DFT code, with a search for lower electronic states, 2 runs (140 to 166 atoms): 68 to 87 s each on 16 vCPUs (AMD EPYC, Intel Xeon).", "RPBE single point on a slab in our DFT code, with a search for lower electronic states, 2 runs (140 to 166 atoms): 33 to 76 s each on 16 vCPUs (AMD EPYC, Intel Xeon).", "searches for saddles and their ends with a learned potential, and not DFT (166 atoms): 36 s on one shared H100.", "rev-vdW-DF2 force constants of an adsorbate by finite differences in our DFT code, 5 runs (166 atoms): 1,039 to 3,707 s each on 16 vCPUs (AMD EPYC, Intel Xeon)."]}